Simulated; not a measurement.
{"formula": "Mn4Cu2Ga3", "space_group": "P-6m2", "property": "orbital make-up of the electronic states", "method": {"name": "r²SCAN, with Löwdin's projections of the states", "program": "our DFT code", "known_error": "In our tests on 61 crystals, our DFT code and VASP agreed within 0.05 eV on a centre and 1 point on a share nine times in ten, but another choice of orbitals often changes a share by 10 to 60% of itself, and typically moves a centre by 0.1 eV, or by 0.3 for an early metal's d and 0.7 for a metal's p."}, "notes": ["Our DFT code projects the states on free atoms' orbitals, made orthogonal by Löwdin's method, and our own script averages over energy, so counts and shares are approximate.", "A shell's centre is the mean energy of the middle 80% of its filled states, over all its element's atoms, and its marks are the means around their 10% and 90% points. Its count includes its share of the bonds, so a formally empty shell has one too.", "Energies are from the Fermi level, and states are counted down to −12 eV, or −17 for Ga 4s and Ga 4p. A shell may have gaps between its marks, so its centre is a mean and needn't be a level. Weight in a distant band can pull a mark far out, and the centre too.", "Densities of states are of both spins, and are converged to about 5%, except beside narrow peaks and in dips. Those at the Fermi level are averaged over about 0.1 eV, so beside a steep edge they take in its tail.", "The rest of the states lies in shells that aren't named, such as most elements' outer s, or in no orbital, as between the atoms. Most metals' empty p shells aren't projected on, so their neighbours' counts and shares take in part of that weight.", "The remaining notes are on the crystal's structure and ground state.", "r²SCAN can give a metal moments that are too large, or that the real one lacks, and can choose the wrong order.", "r²SCAN's large moments on Mn made several metals' volumes over 5% too large in our tests."], "structure": {"cell": {"a": 4.23, "c": 16.226}, "sites": [["Mn", "2g", 0, 0, 0.0837], ["Mn", "2g", 0, 0, 0.2487], ["Mn", "2g", 0, 0, 0.4178], ["Mn", "2h", "1/3", "2/3", 0.3325], ["Cu", "1c", "1/3", "2/3", 0], ["Cu", "1f", "2/3", "1/3", 0.5], ["Cu", "2i", "2/3", "1/3", 0.1716], ["Ga", "1d", "1/3", "2/3", 0.5], ["Ga", "1e", "2/3", "1/3", 0], ["Ga", "2h", "1/3", "2/3", 0.1655], ["Ga", "2i", "2/3", "1/3", 0.3361]], "relaxed_in": "r²SCAN", "starting_structure": "a calculated one from the Alexandria database"}, "values": {"filled_shells": {"Mn 3d": {"electrons_per_atom": 5.6, "centre_eV": -2.94, "lower_mark_eV": -4.6, "upper_mark_eV": -1.0}, "Cu 3d": {"electrons_per_atom": 9.7, "centre_eV": -3.51, "lower_mark_eV": -4.5, "upper_mark_eV": -2.4}, "Ga 4s": {"electrons_per_atom": 1.3, "centre_eV": -7.12, "lower_mark_eV": -9.4, "upper_mark_eV": -2.2}, "Ga 4p": {"electrons_per_atom": 2.9, "centre_eV": -3.41, "lower_mark_eV": -6.8, "upper_mark_eV": -0.7}}, "states_at_the_fermi_level_per_eV_per_atom": 0.44, "mean_states_per_eV_per_atom_in_ranges_from_the_fermi_level": {"−1.5 to 0 eV": 0.49, "−0.3 to 0 eV": 0.54, "0 to 0.3 eV": 0.36, "0 to 1.5 eV": 0.52}, "shares_at_the_fermi_level_percent": {"Mn 3d": 55, "Ga 4p": 24, "Cu 3d": 6, "Ga 4s": 3, "the rest": 11}, "states_at_the_fermi_level_per_eV_per_atom_of_its_element": {"Mn 3d": 0.55, "Cu 3d": 0.12, "Ga 4s": 0.038, "Ga 4p": 0.32}}, "ground_state": {"method": "r²SCAN", "program": "our DFT code", "energy_above_hull_meV_per_atom": 39, "magnetic_order": "antiferromagnetic"}, "notes_on_the_results": {"notes": ["Within 1.5 eV of the Fermi level the density of states, per eV and atom and averaged over about 0.1 eV, is highest (0.90) at the upper end of that range. Within 1.5 eV of the Fermi level it is lowest (0.33) at +0.20 eV."]}, "run_times": {"this_property": ["Our DFT code, r²SCAN single point with density of states (36 atoms, 300 k-points, 972-point k-mesh for the density of states, spin-polarised): 21 min on 16 vCPUs (Intel Xeon)."]}}